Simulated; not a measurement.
{"step": "H2* → 2 H*", "covered_by": "Cl*, 4 in the cell, or 4.0 a nm²", "face": "Rh(111)", "about": "Part of a network of reactions for the thermal atomic layer deposition of Rh on itself. The slab was cut from the crystal at rev-vdW-DF2's lattice (a = 3.811 Å), and is 6.6 Å thick, with its lowest 50% of atoms held. In rev-vdW-DF2's tests of this slab with Cl, CO and an adatom, a finer k-mesh than the energies' moved an energy of adsorption by up to 0.01 eV (0.6%), a wider cell (where the site was the same) by 0.04 eV (2.1%), and more held layers by 0.06 eV (3.0%), where the percentages are of those energies' mean size. The clean slab has no moment in rev-vdW-DF2, but r²SCAN+rVV10 has a magnetic state that is 3 meV an atom lower, which isn't used.", "method": "Plane-wave PAW DFT in our DFT code. rev-vdW-DF2 made the structures and vibrations, from starts that learned potentials proposed, and r²SCAN+rVV10, optB88-vdW and RPBE are single points on those structures. optB88-vdW is close kin to rev-vdW-DF2, so their agreement shows little. RPBE has no dispersion, so it binds large fragments too weakly, to the slab and to each other. A star marks what is adsorbed. Energies are electronic, with no zero-point energy unless they say so. PET-MAD ran with D3 dispersion. The slab is Rh64, with its lowest 32 atoms held, in a cell of 1.01 nm² by 22.5 Å, with a dipole correction. Its k-mesh is 2×2 shifted for structures and 3×3 shifted for energies, which are extrapolated from a Gaussian smearing of 0.2 eV. Each energy had a search for lower electronic states. rev-vdW-DF2's also tested for a magnet, and the other methods have spin only where it found one. In a bond or a structure the slab's atoms are marked (s) and the layer's (l), and z is from the slab's highest atom under the layer alone. Atoms count as bonded within 1.22 times the sum of their covalent radii plus 0.1 Å, and hollows of different stacking aren't told apart. Wavenumbers are with the slab held still, so by the reduced mass the stretch of a bond to one of its atoms is too low, by up to about half where that atom is much the lighter. The layer is held still too, so the stretch of a heavy atom's bond to one of its light atoms can be several times too low. The layer's copies are spectators, and whatever the equation names is added to them. Every structure has that same count, which stay whole on the slab but are arranged anew, and its energy is taken against the layer alone, as its own search arranged it, which needn't be the lowest way. What is added can squeeze the spectators into the rest of a small cell, which can cost more than on a wide face at this coverage. Only a metal atom that is added, bare or in a complex, may bond to spectators, and not if one of its ligands is their like. Any other bond to one counts as another species, and so as another step. Whether such a layer would form, or last at a process's temperature, isn't tested here. Each reactant and product is at its lowest found, in a cell of its own with the whole layer. But H2* was sought by landing the free molecule, so a lower form may lie behind a barrier. A path may pass through such a form, and the values still count from the given one.", "the_layer_alone_in_rev-vdW-DF2": {"copies_by_their_bonds": {"Cl to 3 Rh": 4}}, "search": "The learned potential PET-MAD began 18 scans and 40 guesses with the bonds half made, tried tops in 64 further arrangements of the spectators, and refined the lowest. DFT tried 3 of its lowest paths, and a lower one may exist. Moves between sites, of the spectators too, are taken to be faster than the step.", "known_errors": ["Against 15 barriers of small molecules on Ru, Rh, Ir and NiAl, derived from measurements (three are those of functionals that match molecular beams, one of them RPBE), the mean absolute error was 0.41 eV (46% of the mean size) in rev-vdW-DF2, 0.50 (55%) in r²SCAN+rVV10, 0.35 (39%) in optB88-vdW and 0.16 (18%) in RPBE. On average rev-vdW-DF2 put the 7 from the gas 0.56 eV (77%) too low, the 5 splittings on the surface 0.29 eV (31%) too low and the 3 recombinations 0.28 eV (22%) too high. In rev-vdW-DF2, 29 differences between them of over 0.2 eV (0.87 on average) were 58% off, and 86% had the right sign. So rev-vdW-DF2 missed our pass mark (0.2 eV and 25%, with differences under 50% off and 85% right in sign). RPBE met it. Trends between faces are barely tested. No measured case had a halogen, a precursor or a large ligand, or was on Mo or a silicide.", "That check is of clean faces. Among spectators only two values were checked, water's binding among O on Ru and CO's barrier to burning among O on Rh (with 0.44 of a layer, against the measured 0.5), and the mean absolute error was 0.18 eV (20% of the mean size) in rev-vdW-DF2, 0.33 (37%) in r²SCAN+rVV10, 0.18 (21%) in optB88-vdW and 0.27 (30%) in RPBE. These are too few for a pass.", "A lower arrangement may exist. A fragment that is no step's reactant has seldom had such a start.", "Of 161 random states and tops on covered faces, a search twice as long from another seed found one lower by over 0.1 eV for 29 (18%), by 1.12 eV at most, and only a higher one for 25. It found one for 1 of the 2 that had none.", "In 14 random cases with no spin in the narrower cells, VASP's r²SCAN+rVV10 gave the saddles' heights over their two ends within 0.008 eV of this program's on average (1.0% of their mean size), and 0.04 eV at worst."], "outcome": "The top is a saddle that was converged on DFT's forces, with a negative curvature along its mode. DFT relaxations from its two sides gave the structures before and after it. Those could stop at 0.05 eV/Å, so either may be a shelf and no true minimum.", "top_above_the_reactants_eV": {"covered": {"rev-vdW-DF2": 0.05, "r²SCAN+rVV10": 0.04, "optB88-vdW": 0.08, "RPBE": 0.06, "range": "0.04 eV, of values near zero (0.04 eV without RPBE)"}, "clean": {"rev-vdW-DF2": 0.02, "r²SCAN+rVV10": 0.01, "optB88-vdW": 0.04, "RPBE": 0.03}}, "top_above_the_free_molecule_eV": {"covered": {"rev-vdW-DF2": -0.29, "r²SCAN+rVV10": -0.47, "optB88-vdW": -0.18, "RPBE": 0.04, "range": "0.51 eV, 208% of their mean size (0.29 eV without RPBE)", "signs": "differ, but only by RPBE's"}, "clean": {"rev-vdW-DF2": -0.45, "r²SCAN+rVV10": -0.64, "optB88-vdW": -0.35, "RPBE": -0.19}}, "top_above_the_products_eV": {"covered": {"rev-vdW-DF2": 0.37, "r²SCAN+rVV10": 0.41, "optB88-vdW": 0.35, "RPBE": 0.37, "range": "0.06 eV, 16% of their mean size (0.06 eV without RPBE)"}, "clean": {"rev-vdW-DF2": 0.59, "r²SCAN+rVV10": 0.63, "optB88-vdW": 0.57, "RPBE": 0.55}}, "reaction_energy_eV": {"covered": {"rev-vdW-DF2": -0.32, "r²SCAN+rVV10": -0.36, "optB88-vdW": -0.27, "RPBE": -0.31, "range": "0.09 eV, 29% of their mean size (0.09 eV without RPBE)", "signs": "agree"}, "clean": {"rev-vdW-DF2": -0.57, "r²SCAN+rVV10": -0.62, "optB88-vdW": -0.53, "RPBE": -0.53}}, "rise_of_the_top_from_the_clean_face_eV": {"rev-vdW-DF2": 0.16, "r²SCAN+rVV10": 0.17, "optB88-vdW": 0.17, "RPBE": 0.24, "range": "0.08 eV, 43% of their mean size (0.01 eV without RPBE)", "signs": "agree"}, "entrance": "PET-MAD pressed the molecule through the layer onto the slab and lifted it off in several ways, and DFT relaxed only the highest point of the lowest one or two, with the height of its centre held and springs that keep its bonds from stretching far, which can raise it. A point whose layer then moved by over 0.8 Å is passed over, so the easiest way in may be lower. It lay 3.4 Å from the slab, and at -0.06 eV against the free molecule in rev-vdW-DF2. So no clear barrier over the gas was seen, but the potential may hide one further in.", "rates": {"about": "By transition-state theory, at kT/h over the highest in free energy of the top and the two sides, with no tunnelling, diffusion or count of equivalent paths. Where two fragments meet, a constant is per site, and is to be multiplied by both coverages. The adsorbate's atoms vibrate harmonically on a rigid slab, with imaginary modes and those under 50 cm⁻¹ raised to that, which understates the entropy of what is loosely bound. They leave out the layer's own vibrations and the entropy of its arrangements.", "°C": [200, 300, 400], "forward": "In every method its free energy only falls, so it's at the theory's ceiling of kT/h, about 1e13 per s.", "backward": {"rev-vdW-DF2_zero_point_change_to_the_top_eV": -0.06, "rev-vdW-DF2_prefactor_over_the_top_at_300_°C_per_s": "7.6e+13", "log10_rate_constant_per_s": {"rev-vdW-DF2": [10.0, 10.7, 11.3], "r²SCAN+rVV10": [9.5, 10.4, 11.0], "optB88-vdW": [10.4, 11.1, 11.7], "RPBE": [10.1, 10.8, 11.4], "range": [0.9, 0.7, 0.7], "range_without_RPBE": [0.9, 0.7, 0.7]}}, "from_the_gas": {"about": "Of an ideal gas that is trapped at every collision, and then either leaves or takes this step, on 15 sites a nm². It assumes a free way to where the path begins, which may be a ready hole in the layer, so the real chance may be orders of magnitude lower.", "collisions_per_site_and_s_at_10_Pa": [57000.0, 52000.0, 48000.0], "log10_chance_per_collision_if_the_way_in_is_free": {"rev-vdW-DF2": [0.0, 0.0, -0.1], "r²SCAN+rVV10": [0.0, 0.0, 0.0], "optB88-vdW": [-0.1, -0.2, -0.2], "RPBE": [-1.9, -1.7, -1.6], "range": [1.9, 1.7, 1.6], "range_without_RPBE": [0.1, 0.2, 0.2]}}}, "in_rev-vdW-DF2": {"apart": {"H2*": "H to 1 Rh (×2)", "H*": "H to 3 Rh"}, "along_the_path": {"before": {"eV_against_the_top_on_the_structures_mesh": -0.04, "parting_H1–H2_Å": 0.91, "bonded": "H to 1 Rh (×2)"}, "top": {"eV_against_the_top_on_the_structures_mesh": 0.0, "parting_H1–H2_Å": 1.19, "bonded": "H to 1 Rh (×2)"}, "after": {"eV_against_the_top_on_the_structures_mesh": -0.2, "parting_H1–H2_Å": 2.09, "bonded": "H to 1 Rh; H to 3 Rh"}}, "at_the_top": {"bonds_to_the_slab_Å": {"H1–Rh(s)": [1.6], "H2–Rh(s)": [1.61]}, "bader_charge_e": 0.01, "bader_charges_e": {"H1": -0.0, "H2": 0.01}, "work_function_eV": {"the_layer_alone": 5.21, "with_it": 5.16}, "wavenumbers_cm-1": "704i 146 223 408 1914 1978", "to_the_nearest_spectators_Å": ["H1–Cl(l) 3.03", "H1–Cl(l) 3.03", "H2–Cl(l) 3.55"], "structure_Å": "H1 0.00 0.00 1.65; H2 0.99 0.63 1.45; Rh(s) 0.29 0.15 0.08; Cl(l) 0.28 -3.01 1.85; Cl(l) -2.46 1.75 1.85; Cl(l) 1.64 4.10 1.86"}}, "doubts": ["Some of these results are doubtful; see the notes after them."], "notes_on_the_results": {"doubts": ["On PET-MAD 30 of 40 starts of H2* on the clean face broke up, so it may split as it lands. Its state is only the lowest that stayed whole."]}, "run_times": ["a search for a fragment's layers with the learned potential PET-MAD (80 atoms): 1,320 s on 16 vCPUs (AMD EPYC).", "anneals by molecular dynamics, and relaxations with a learned potential, and not DFT (68 atoms): 90 s on one shared H100.", "relaxations with a learned potential, and not DFT (68 atoms): 1 s on one shared H100.", "rev-vdW-DF2 relaxation of a slab in our DFT code, 4 runs (68 atoms): 31 to 46 s each on 16 vCPUs (AMD EPYC).", "rev-vdW-DF2 single point on a slab in our DFT code, with a search for lower electronic states, 3 runs (68 to 70 atoms): 21 to 275 s each on 16 vCPUs (AMD EPYC).", "a search for a fragment's poses with the learned potential PET-MAD (66 atoms): 152 s on 16 vCPUs (AMD EPYC).", "a search for a step's saddles with the learned potential PET-MAD, 2 runs (66 to 70 atoms): 531 to 808 s each on 16 vCPUs (AMD EPYC).", "a search for a fragment's poses among spectators with the learned potential PET-MAD (70 atoms): 199 s on 16 vCPUs (AMD EPYC).", "rev-vdW-DF2 search for a saddle and its ends in our DFT code, with the learned potential PET-MAD choosing the steps (70 atoms): 518 s on 16 vCPUs (AMD EPYC).", "r²SCAN+rVV10 single point on a slab in our DFT code, with a search for lower electronic states, 2 runs (68 to 70 atoms): 103 to 117 s each on 16 vCPUs (AMD EPYC).", "optB88-vdW single point on a slab in our DFT code, with a search for lower electronic states, 2 runs (68 to 70 atoms): 36 to 42 s each on 16 vCPUs (AMD EPYC).", "RPBE single point on a slab in our DFT code, with a search for lower electronic states, 2 runs (68 to 70 atoms): 30 to 52 s each on 16 vCPUs (AMD EPYC).", "rev-vdW-DF2 force constants of an adsorbate by finite differences in our DFT code (70 atoms): 112 s on 16 vCPUs (AMD EPYC)."]}